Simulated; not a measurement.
{"fragment": "Ni(cyclo[C(CHCH3)CHCHCHCH])(EtCp)", "formula": "NiC14H17", "abbreviations": {"EtCp": "ethylcyclopentadienyl, C7H9"}, "face": "NiAl(110)", "about": "Part of a network of reactions for the thermal atomic layer deposition of NiAl on itself. The slab was cut from the crystal at rev-vdW-DF2's lattice (a = 2.881 Å), and is 6.2 Å thick, with its lowest 50% of atoms held and Al and Ni outermost. In rev-vdW-DF2 it had the lowest surface energy of 8 endings of 5 low-index faces that aren't polar, each in its smallest cell, at chemical potentials midway between those of the film's equilibria with its two neighbouring solids. In rev-vdW-DF2's tests of this slab with Cl, CO and an adatom, a finer k-mesh than the energies' moved an energy of adsorption by up to 0.02 eV (1.2%), a wider cell (where the site was the same) by 0.01 eV (1.1%), and more held layers by 0.04 eV (2.9%), where the percentages are of those energies' mean size.", "method": "Plane-wave PAW DFT. rev-vdW-DF2 made the structures and vibrations, from starts that learned potentials proposed, and r²SCAN+rVV10, optB88-vdW and RPBE are single points on those structures. optB88-vdW is close kin to rev-vdW-DF2, so their agreement shows little, and RPBE has no dispersion, so it binds large fragments too weakly. A star marks what is adsorbed. Each fragment is alone in its cell on a clean face, where a film that grows is crowded and rough. Energies are electronic, with no zero-point energy unless they say so. The slab is Al56Ni56, with its lowest 56 atoms held, in a cell of 1.64 nm² by 25 Å, with a dipole correction. Its k-mesh is 2×2 shifted for structures and 3×3 for energies, which are extrapolated from a Gaussian smearing of 0.2 eV. Each energy had a search for lower electronic states. rev-vdW-DF2's also tested for a magnet, and the other methods have spin only where it found one. Free molecules and solids were relaxed in rev-vdW-DF2 too, in cells and meshes of their own, and each method has one cutoff for them and the slab. Atoms count as bonded within 1.22 times the sum of their covalent radii plus 0.1 Å, and hollows of different stacking aren't told apart. Wavenumbers are with the slab held still, so by the reduced mass the stretch of a bond to one of its atoms is too low, by up to about half where that atom is much the lighter.", "search": "The learned potential PET-MAD relaxed 112 starts, which were made by docking it at random sites. It then tried 96 changes to the lowest. Another learned potential relaxed 144 more starts. DFT relaxed 5 of the proposed structures. Its state came from none of those searches' starts, but from a second search or a saddle's descent.", "known_errors": ["Against 9 binding energies of H, O and small molecules on Ru, Rh and Ir, derived from measurements, the mean absolute error was 0.33 eV (29% of the mean size) in rev-vdW-DF2, 0.49 (43%) in r²SCAN+rVV10, 0.33 (29%) in optB88-vdW and 0.29 (25%) in RPBE. In rev-vdW-DF2, all of them were too strong. RPBE's error is mostly that of NH₃ and two alkanes, which it binds too weakly or not at all. In rev-vdW-DF2, 7 differences between them of over 0.2 eV (0.61 on average) were 25% off, and 100% had the right sign. So rev-vdW-DF2 missed our pass mark (0.2 eV and 25%, with differences under 50% off and 85% right in sign). Trends between faces are barely tested. No measured case had a halogen, a precursor or a large ligand, or was on Mo or a compound.", "In all 26 whole reactions that were checked against tabulated enthalpies (of metal halides, carbonyls and RuO₄), all four methods put the way from the gaseous precursor to the film too far uphill, by a mean 1.6 to 1.9 eV a molecule (47% to 57% of the mean size). Their spread doesn't show this error, and how it's shared among the steps is unknown.", "A random 75 early fragments were searched again, about three times as hard and from another seed. In rev-vdW-DF2 that found a state over 0.1 eV lower (3% of a mean formation energy) in 6 of them, by at most 0.8 eV. The larger ones among them had had about 50 to 65 starts on PET-MAD, where later ones have 112."], "first_starts_that_became_something_else_on_PET-MAD": {"Ni([CH3][CH]1[C]23[CH][CH][CH]12[CH]3)(EtCp)*": 1, "Ni([CH3][CH][C]1[CH][CH][CH]([CH]2[CH][CH][C]([CH2][CH3])[CH]2)[CH]1)*": 1, "Ni(cyclo[CCH(CH3)CHCHCHCH])(EtCp)*": 1, "Ni(cyclo[C(CHCH3)CHCHCHCH])* + (EtCp)*": 1, "others": 3}, "formation_energy_eV": {"reaction": "Ni(solid) + 14 CH4(g) → Ni(cyclo[C(CHCH3)CHCHCHCH])(EtCp)* + 19.5 H2(g)", "rev-vdW-DF2": 14.01, "r²SCAN+rVV10": 15.62, "optB88-vdW": 13.99, "RPBE": 18.39, "range": "4.40 eV, 28% of their mean size (1.63 eV without RPBE)", "signs": "agree"}, "in_rev-vdW-DF2": {"bonded": "Ni to 1 Al and 2 Ni; C to 1 Ni (×2); C to 1 Al and 1 Ni; C to 1 Al (×2)", "bonds_to_the_slab_Å": {"Ni1–Al(s)": [2.45], "Ni1–Ni(s)": [2.51, 2.73], "C22–Ni(s)": [2.15], "C25–Ni(s)": [2.06], "C27–Ni(s)": [2.06], "C27–Al(s)": [2.49], "C29–Al(s)": [2.51], "C31–Al(s)": [2.05]}, "own_bonds_Å": {"C2–C6": 1.53, "Ni1–C9": 2.29, "C6–C9": 1.5, "Ni1–C10": 2.24, "C9–C10": 1.43, "Ni1–C12": 2.18, "C10–C12": 1.44, "Ni1–C14": 2.12, "C12–C14": 1.41, "Ni1–C16": 2.16, "C9–C16": 1.41, "C14–C16": 1.45, "C18–C22": 1.51, "C22–C24": 1.41, "C24–C25": 1.47, "C25–C27": 1.45, "Ni1–C29": 2.05, "C27–C29": 1.52, "C24–C31": 1.47, "C29–C31": 1.52}, "bader_charge_e": -1.45, "bader_charges_e": {"Ni1": 0.1, "C2": 0.02, "C6": 0.06, "C9": -0.06, "C10": -0.18, "C12": -0.1, "C14": -0.1, "C16": -0.1, "C18": 0.03, "C22": -0.11, "C24": -0.09, "C25": -0.2, "C27": -0.24, "C29": -0.22, "C31": -0.51}, "work_function_eV": {"clean": 4.87, "with_it": 3.99}, "d_band_centre_of_the_bonded_atoms_when_clean_eV": -1.54, "largest_move_of_a_slab_atom_Å": 0.27, "poses_and_their_eV_above_it_on_the_structures_mesh": [["Ni to 1 Al and 2 Ni; C to 1 Ni (×2); C to 1 Al and 1 Ni; C to 1 Al (×2)", 0.0], ["Ni to 2 Al and 2 Ni; C to 1 Al (×4); C to 1 Ni; C to 1 Al and 1 Ni", 0.1], ["Ni to 2 Al and 2 Ni; C to 1 Al (×2); C to 1 Al and 2 Ni; C to 1 Ni (×2)", 0.22], ["Ni to 2 Al and 2 Ni; C to 1 Al and 1 Ni; C to 1 Ni (×2); C to 1 Al", 0.25], ["Ni to 2 Al and 2 Ni; C to 1 Al (×3); C to 1 Al and 2 Ni; C to 1 Ni (×2)", 0.25]], "structure_Å": "Ni1 0.00 0.00 1.96; C2 -3.58 -0.08 3.67; H3 -3.39 -0.74 2.81; H4 -3.27 -0.62 4.58; H5 -4.67 0.08 3.73; C6 -2.84 1.25 3.52; H7 -3.08 1.90 4.39; H8 -3.22 1.79 2.64; C9 -1.35 1.13 3.42; C10 -0.48 2.04 2.75; H11 -0.80 2.97 2.28; C12 0.89 1.69 3.02; H13 1.77 2.23 2.68; C14 0.87 0.53 3.82; H15 1.73 0.00 4.21; C16 -0.52 0.18 4.05; H17 -0.86 -0.67 4.64; C18 -2.69 -5.41 2.92; H19 -3.31 -4.55 2.63; H20 -3.29 -6.32 2.73; H21 -2.52 -5.34 4.00; C22 -1.37 -5.46 2.18; H23 -0.77 -6.35 2.42; C24 -0.61 -4.29 1.97; C25 0.86 -4.29 1.82; H26 1.45 -5.11 2.25; C27 1.33 -2.92 1.82; H28 2.32 -2.69 2.20; C29 0.17 -2.02 2.26; H30 0.33 -1.92 3.34; C31 -1.05 -2.89 1.98; H32 -1.97 -2.64 2.52; Al(s) 1.10 -1.15 0.09; Ni(s) 1.10 1.32 -0.16; Ni(s) -1.26 -0.23 -0.21; Ni(s) -1.35 -5.44 0.04; Ni(s) 1.30 -3.67 -0.09; Al(s) -1.42 -2.72 -0.04"}, "notes_on_the_results": {"doubts": ["It has a ring that lies on the slab, and holds its Ni by only one carbon, so it's well on the way to splitting."]}, "run_times": ["a search for a fragment's poses with the learned potential PET-MAD (144 atoms): 1,929 s on 16 vCPUs (AMD EPYC).", "relaxations with a learned potential, and not DFT (144 atoms): 43 s on one shared H100.", "rev-vdW-DF2 relaxation of a slab, 6 runs (112 to 144 atoms): 39 to 1,167 s each on 16 vCPUs (AMD EPYC).", "rev-vdW-DF2 single point on a slab, with a search for lower electronic states, 3 runs (112 to 144 atoms): 30 to 1,194 s each on 16 vCPUs (AMD EPYC, Intel Xeon).", "r²SCAN+rVV10 single point on a slab, with a search for lower electronic states, 2 runs (112 to 144 atoms): 181 to 313 s each on 16 vCPUs (AMD EPYC).", "optB88-vdW single point on a slab, with a search for lower electronic states, 2 runs (112 to 144 atoms): 49 to 200 s each on 16 vCPUs (AMD EPYC, Intel Xeon).", "RPBE single point on a slab, with a search for lower electronic states, 2 runs (112 to 144 atoms): 39 to 225 s each on 16 vCPUs (AMD EPYC, Intel Xeon).", "rev-vdW-DF2 force constants of an adsorbate by finite differences in the DFT code, 6 runs (144 atoms): 758 to 2,854 s each on 16 vCPUs (AMD EPYC, Intel Xeon)."]}